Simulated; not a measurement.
{"formula": "CsCuUS4", "space_group": "P2_1/m", "property": "Bader charges", "method": {"name": "r²SCAN+rVV10, with Bader's analysis of the density", "program": "our DFT code", "known_error": "In our tests on over 100 crystals, our DFT code's and VASP's mean charges of an element differed by 0.01 e in the median, and by about 0.3 e at most, in perchlorates, where our DFT code's match a calculation with all the electrons."}, "notes": ["Sites are numbered by element in the order of the structure's list, and are given only where an element's atoms differ by 0.05 e or more.", "A Bader charge is not an oxidation state: in a salt it's usually smaller, and in an alloy it also counts how the atoms share the space.", "Our own script averages the atoms' charges, and gives any maximum of the density on a bond between two like atoms of a non-metal or metalloid to those atoms.", "Electrons between the atoms, as in an electride, count as an atom's unless the density has a maximum there.", "The values leave out spin–orbit coupling.", "The remaining notes are on the crystal's structure and ground state.", "A partly filled 5f shell has several states in r²SCAN, and a calculation can end in one that is up to 0.1 eV per atom above the lowest, with another gap and another ranking of the magnetic orders.", "The ground state's moments on uranium are the spins alone, without the orbital moments that spin–orbit coupling brings. The real moments on uranium, and their order, may be quite different, or they may vanish.", "r²SCAN puts the filled 5f levels of uranium too high and the empty ones too low, which can close a gap, and then makes its magnetic order unreliable.", "r²SCAN+rVV10 can give a metal moments that are too large, or that the real one lacks, and can choose the wrong order."], "caution": "The crystal's structure or ground state is in some doubt; see the notes after the results.", "structure": {"cell": {"a": 6.64, "b": 5.563, "c": 9.906, "beta": 113.55}, "sites": [["Cs", "2e", 0.1831, 0.25, 0.4568], ["Cu", "2e", 0.0921, 0.25, 0.8353], ["U", "2e", 0.7131, 0.25, 0.9439], ["S", "2e", 0.1505, 0.25, 0.0764], ["S", "2e", 0.7322, 0.25, 0.6926], ["S", "4f", 0.3265, 0.5187, 0.8111]], "relaxed_in": "r²SCAN+rVV10", "starting_structure": "a calculated one from the Alexandria database"}, "values": {"mean_charges_e": {"Cs": 0.81, "Cu": 0.52, "U": 2.14, "S": -0.87}, "charges_of_unlike_sites_e": {"S1": -0.96, "S2": -0.98, "S3": -0.77}, "mean_basin_volumes_Å3": {"Cs": 35.2, "Cu": 12.2, "U": 18.0, "S": 25.5}}, "ground_state": {"method": "r²SCAN+rVV10", "program": "our DFT code", "energy_above_hull_meV_per_atom": 61, "magnetic_order": "ferromagnetic", "kind_of_order_is_decided_in_this_method": false}, "notes_on_the_results": {"notes": ["The remaining notes are on the crystal's structure and ground state.", "The crystal's relaxation moved far from the starting structure.", "The magnetic order is undecided, since the lowest states are too close to rank with confidence."]}, "run_times": {"this_property": ["Our DFT code, r²SCAN+rVV10 single point with Bader charges (14 atoms, 288 k-points, spin-polarised): 2.8 min on 16 vCPUs (Intel Xeon)."]}}